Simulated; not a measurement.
{"property": "binding energies and charge levels of a defect pair", "host": "silicon", "formula": "Si", "space_group": "Fd-3m", "defect": "Zn on a site of Si next to an interstitial Cu", "symbol": "Zn_Si–Cu_i", "method": "The defects' values and the gaps are calculated by DFT, and not measured. The main ones are the hybrid HSE06's, with r²SCAN's beside them where those were obtained. The program is the DFT code, a plane-wave PAW code, at 420 eV, with one mean-value k-point in each supercell. In every functional the cell is held at r²SCAN's lattice, and the host's sites and the distances between them are r²SCAN's. At each charge r²SCAN relaxed many starts in the small cell (sites, bonds made or broken, spins and random moves), and the best of those in the main cell. HSE06 then relaxed the best few at the charges that might be stable, with further starts where a carrier might settle on one atom. In the main cell the lowest states' energies add r²SCAN's change from that k-point to a 2×2×2 mesh. Charged cells have Kumagai and Oba's correction (Phys. Rev. B 89, 195205), by our own code, with the static permittivity. Band edges are the perfect crystal's in the same functional, a hybrid's from a coarse mesh plus r²SCAN's change to a fine one, and they aren't shifted to the measured gap. As a check of the size, r²SCAN's lowest structures were relaxed again in the large cell. There is no spin–orbit coupling, dispersion term or vibrational energy. Each run's spin is collinear and fixed. Open shells with no net spin were tried only on dangling bonds in a covalent crystal, or where some moments had turned over by themselves. Holes on separate anions were mostly tried only with parallel spins, so their net spin is undecided.", "known_error": "Against 60 measured levels of pairs, most of them in Si and none a deep one in an oxide, this method's HSE06 missed by 0.09 eV on average and by at most 0.42, so close levels or spins may be in the wrong order, and 14 of the 60 came out metastable or at or beyond a band's edge. Against 18 measured binding energies HSE06 missed by 0.21 eV on average and by at most 0.74, nearly always binding too strongly. Other functionals' values weren't checked against measurements. Levels in wide-gap oxides and nitrides are probably less sure, since they move with the share of exact exchange. The large cell moved about 95% of r²SCAN's levels and bindings by 0.09 eV or less, though it tends to move a layered host's further. Searching 61 defects again, with three times the random moves, found a lower state in HSE06 for 5 of them, by 0.2 to 0.5 eV, and at 7 of 183 stable charges.", "definitions": "The two parts are nearest neighbours of their kinds of site, and an interstitial lies beside its partner or on an atom beside it. A binding energy is the separate parts' energy less the pair's, so it's positive where they attract. At a fixed charge the parts share it in the cheapest way that their counted states allow, which may leave a hole (h⁺) or an electron (e⁻) to the crystal. At a given Fermi level each has its own stable charge, and electrons come and go at that level. A neutral defect is the lowest of its neutral state and its charged ones with their carriers given to the crystal, at the band's edge or self-trapped. Each charge has the lowest sites, shape and spin that were found for it, so a level may join states on unlike sites. Levels are thermodynamic. Stable charges, structures and unlabelled values are HSE06's. A level at or just beyond an edge is of a localised state, and may lie inside the real gap, above all where HSE06's is too narrow. Another functional's values are for the same charges, from its own valence band, and may lie outside its own gap. They're left out where no such state was obtained in it, or its lowest isn't counted. A state isn't counted if a carrier has over 30% of its weight spread on the far half of the atoms, so shallow, hydrogen-like levels are missing, and such a donor or acceptor shows as charged across the gap. Nor is one in which the host breaks down at an extreme charge, by joining its anions with more holes than the parts bring or by further atoms leaving their sites, though most that have a milder charge's shape do count, as do most pairs with v_O at +2. Such states weren't searched in full. A state's energy is its cell's less the perfect cell's, with its electrons exchanged at the valence band's top and no reservoir for its atoms. Its nearest atoms are in Å from its middle. An atom's moment is the spin in its share of the cell, which can be a neighbour's dangling bond's. A small v is a vacancy.", "notes_with_values_in_HSE06_unless_they_name_another_method": ["Some of these results are doubtful; see the notes after them."], "band_gap_eV": {"HSE06": 1.14, "r2SCAN": 0.77}, "binding_energies": {"at_fixed_charge": [{"reaction": "Zn_Si(0) + Cu_i(+1) → Zn_Si–Cu_i(+1)", "binding_eV": {"HSE06": 0.75, "r2SCAN": 0.79, "r2SCAN_in_the_large_cell": 0.82}}, {"reaction": "Zn_Si(-1) + Cu_i(+1) → Zn_Si–Cu_i(0)", "binding_eV": {"HSE06": 1.01, "r2SCAN": 1.01, "r2SCAN_in_the_large_cell": 1.01}}, {"reaction": "Zn_Si(-2) + Cu_i(+1) → Zn_Si–Cu_i(-1)", "binding_eV": {"HSE06": 1.28, "r2SCAN": 1.24, "r2SCAN_in_the_large_cell": 1.24}}], "by_fermi_level_in_HSE06": [{"fermi_level": "the valence band's top", "reaction": "Zn_Si(0) + Cu_i(+1) → Zn_Si–Cu_i(+1)", "binding_eV": {"HSE06": 0.75}}, {"fermi_level": "mid-gap", "reaction": "Zn_Si(-1) + Cu_i(+1) + e⁻ → Zn_Si–Cu_i(-1)", "binding_eV": {"HSE06": 1.22}}, {"fermi_level": "the conduction band's bottom", "reaction": "Zn_Si(-2) + Cu_i(0) → Zn_Si–Cu_i(-1) + e⁻", "binding_eV": {"HSE06": 1.17}}], "between_neutral_defects_in_HSE06": {"binding_eV": {"HSE06": 1.73}, "with_their_carriers_in_the_crystal": []}}, "stable_charges_in_HSE06": [1, 0, -1], "charge_transition_levels": [{"transition": "(+1/0)", "above_valence_band_eV": {"HSE06": 0.06, "r2SCAN": -0.04, "r2SCAN_in_the_large_cell": 0.01}, "below_conduction_band_in_HSE06_eV": 1.09}, {"transition": "(0/-1)", "above_valence_band_eV": {"HSE06": 0.36, "r2SCAN": 0.22, "r2SCAN_in_the_large_cell": 0.23}, "below_conduction_band_in_HSE06_eV": 0.78}], "parts_alone": {"Zn_Si": {"stable_charges_in_HSE06": [0, -1, -2], "charge_transition_levels": [{"transition": "(0/-1)", "above_valence_band_eV": {"HSE06": 0.32, "r2SCAN": 0.18, "r2SCAN_in_the_large_cell": 0.2}, "below_conduction_band_in_HSE06_eV": 0.83}, {"transition": "(-1/-2)", "above_valence_band_eV": {"HSE06": 0.63, "r2SCAN": 0.45, "r2SCAN_in_the_large_cell": 0.46}, "below_conduction_band_in_HSE06_eV": 0.52}], "levels_at_or_just_beyond_an_edge_in_HSE06": [{"transition": "(+1/0)", "above_valence_band_eV": {"HSE06": 0.01, "r2SCAN": -0.06, "r2SCAN_in_the_large_cell": -0.04}, "below_conduction_band_in_HSE06_eV": 1.14}]}, "Cu_i": {"stable_charges_in_HSE06": [1, 0], "charge_transition_levels": [{"transition": "(+1/0)", "above_valence_band_eV": {"HSE06": 1.03, "r2SCAN": 0.65, "r2SCAN_in_the_large_cell": 0.64}, "below_conduction_band_in_HSE06_eV": 0.11}]}}, "states": [{"method": "HSE06, with r²SCAN's change to the finer mesh in its energy", "charge": 3, "stable_for_fermi_levels_eV": null, "net_spin_μB": 0, "structure": "One Cu lies between the sites, with 1 Zn at 2.36 Å and 9 Si at 2.55 to 2.96 Å. One Zn lies 0.30 Å from a 4-fold site of Si, with 4 Si at 2.27 to 2.61 Å and 1 Cu at 2.36 Å. Those two atoms are 2.36 Å apart.", "energy_eV": {"HSE06": -9303.68}, "of_which_Kumagai_Oba_correction_eV": 0.86}, {"method": "HSE06, with r²SCAN's change to the finer mesh in its energy", "charge": 2, "stable_for_fermi_levels_eV": null, "net_spin_μB": 1, "structure": "One Cu lies between the sites, with 1 Zn at 2.35 Å and 9 Si at 2.51 to 2.98 Å. One Zn lies 0.30 Å from a 4-fold site of Si, with 4 Si at 2.27 to 2.67 Å and 1 Cu at 2.35 Å. Those two atoms are 2.35 Å apart. Its largest moments, in μB, are 0.16 on Si, 0.15 on Si and 0.12 on Zn.", "energy_eV": {"HSE06": -9304.104}, "of_which_Kumagai_Oba_correction_eV": 0.431}, {"method": "HSE06, with r²SCAN's change to the finer mesh in its energy", "charge": 1, "stable_for_fermi_levels_eV": [0.0, 0.06], "net_spin_μB": 2, "structure": "One Cu lies between the sites, with 1 Zn at 2.34 Å and 9 Si at 2.55 to 2.94 Å. One Zn lies on a 4-fold site of Si, with 4 Si at 2.27 to 2.56 Å and 1 Cu at 2.34 Å. Those two atoms are 2.34 Å apart. Its largest moments, in μB, are 0.22 on Si, 0.22 on Si, 0.21 on Zn, 0.21 on Si and 0.10 on Cu.", "energy_eV": {"HSE06": -9304.352}, "of_which_Kumagai_Oba_correction_eV": 0.141, "nearest_atoms": ["Cu 0.68 0.68 -0.68", "Zn -0.68 -0.68 0.68", "Si -1.99 -1.99 1.99", "Si 2.27 2.27 0.52", "Si -1.88 0.92 -0.92", "Si 2.27 -0.52 -2.27", "Si -0.52 2.27 -2.27", "Si 0.92 0.92 1.88", "Si 0.92 -1.89 -0.92", "Si 3.60 0.86 -0.86", "Si 0.86 3.60 -0.86", "Si 0.86 0.86 -3.60"], "next_state_found": {"method": "HSE06, with r²SCAN's change to the finer mesh in its energy", "higher_by_eV": {"HSE06": 0.05}, "net_spin_μB": 0, "structure": "One Cu lies between the sites, with 1 Zn at 2.37 Å and 5 Si at 2.37 to 2.52 Å. One Zn lies on a 4-fold site of Si, with 4 Si at 2.29 to 2.69 Å and 1 Cu at 2.37 Å. Those two atoms are 2.37 Å apart."}}, {"method": "HSE06, with r²SCAN's change to the finer mesh in its energy", "charge": 0, "stable_for_fermi_levels_eV": [0.06, 0.36], "net_spin_μB": 1, "structure": "One Zn lies on a 4-fold site of Si, with 4 Si at 2.27 to 2.55 Å and 1 Cu at 2.32 Å. One Cu lies between the sites, with 1 Zn at 2.32 Å and 9 Si at 2.52 to 2.95 Å. Those two atoms are 2.32 Å apart. Its largest moments, in μB, are 0.18 on Si, 0.17 on Si and 0.10 on Zn.", "energy_eV": {"HSE06": -9304.294}, "of_which_Kumagai_Oba_correction_eV": 0, "nearest_atoms": ["Zn 0.64 0.64 0.73", "Cu -0.64 -0.64 -0.73", "Si 1.99 1.98 1.97", "Si -0.87 -0.87 1.88", "Si 0.54 -2.26 -2.27", "Si -2.25 0.54 -2.27", "Si 1.88 -0.85 -0.92", "Si -0.85 1.88 -0.93", "Si -2.24 -2.25 0.56", "Si -0.85 -0.85 -3.60", "Si -0.85 -3.58 -0.85", "Si -3.57 -0.86 -0.85"]}, {"method": "HSE06, with r²SCAN's change to the finer mesh in its energy", "charge": -1, "stable_for_fermi_levels_eV": [0.36, 1.14], "net_spin_μB": 0, "structure": "One Zn lies on a 4-fold site of Si, with 4 Si at 2.27 to 2.45 Å and 1 Cu at 2.32 Å. One Cu lies between the sites, with 1 Zn at 2.32 Å and 9 Si at 2.52 to 2.89 Å. Those two atoms are 2.32 Å apart.", "energy_eV": {"HSE06": -9303.934}, "of_which_Kumagai_Oba_correction_eV": 0.045, "nearest_atoms": ["Zn -0.66 0.67 -0.67", "Cu 0.66 -0.67 0.67", "Si -1.98 1.98 -1.98", "Si 0.83 -0.83 -1.90", "Si 0.83 1.90 0.83", "Si -1.90 -0.82 0.83", "Si -0.59 -2.22 2.22", "Si 2.22 -2.22 -0.59", "Si 2.22 0.59 2.22", "Si 0.83 -3.54 0.83", "Si 0.83 -0.82 3.54", "Si 3.55 -0.82 0.83"], "next_state_found": {"method": "HSE06, with r²SCAN's change to the finer mesh in its energy", "higher_by_eV": {"HSE06": 0.26}, "net_spin_μB": 0, "structure": "One Zn lies on a 4-fold site of Si, with 4 Si at 2.35 to 2.44 Å and 1 Cu at 2.53 Å. One Cu lies between the sites, with 9 Si at 2.36 to 2.93 Å and 1 Zn at 2.53 Å. Those two atoms are 2.53 Å apart."}}], "search": {"charges_tried": [-3, -2, -1, 0, 1, 2, 3, 4, 5], "r2SCAN_relaxations_in_the_small_cell": 454, "r2SCAN_relaxations_in_the_main_cell": 42, "HSE06_relaxations": 10}, "host_crystal": {"lattice": "relaxed in r²SCAN", "primitive_cell_Å": ["0.0000 2.7221 -2.7221", "-2.7221 -2.7221 0.0000", "0.0000 2.7221 2.7221"], "atoms_Å": ["Si -2.0415 0.6805 -2.0416", "Si -0.6805 2.0416 2.0416"], "static_permittivity_in_r2SCAN_xx_yy_zz": [11.7, 11.7, 11.7], "supercells": {"small": {"atoms": 64, "nearest_image_Å": 10.9}, "main": {"atoms": 216, "nearest_image_Å": 16.3, "matrix": [[-3, -6, -3], [-3, 0, 3], [-3, 0, -3]], "k_point": [0.23, -0.23, -0.25]}, "large": {"atoms": 512, "nearest_image_Å": 21.8}}}, "notes_on_the_results": {"notes_with_values_in_HSE06_unless_they_name_another_method": ["Zn_Si–Cu_i(+1) has another spin within 0.1 eV, so its spin is undecided.", "Zn_Si(+1) has another spin within 0.1 eV, so its spin is undecided."]}, "run_times": ["search of many r²SCAN relaxations, four at a time, in the small cell, 13 runs (64 to 65 atoms): 513 to 940 s each on 16 vCPUs (AMD EPYC).", "r²SCAN relaxation, in the main cell, 43 runs: 67 to 500 s each on 8 vCPUs (AMD EPYC, Intel Xeon).", "HSE06 band edges, in the primitive cell (2 atoms): 7 s on 32 vCPUs (AMD EPYC).", "r²SCAN band edges, in the primitive cell, 2 runs (2 atoms): 6 to 14 s each on 32 vCPUs (AMD EPYC).", "HSE06 relaxation, in the main cell, 11 runs: 7 to 25 s each on one H100.", "r²SCAN single point, in the main cell on 2×2×2 k-points, 26 runs: 87 to 790 s each on 16 vCPUs (AMD EPYC, Intel Xeon).", "r²SCAN single point, in the main cell, 8 runs: 62 to 159 s each on 8 vCPUs (AMD EPYC).", "r²SCAN relaxation, in the large cell: 113 s on 32 vCPUs (AMD EPYC).", "r²SCAN relaxation, in the large cell, 3 runs: 9 to 18 s each on one H100."]}